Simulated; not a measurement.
{"formula": "SrMgRhCu", "space_group": "R3m", "property": "orbital make-up of the electronic states", "method": {"name": "r²SCAN, with Löwdin's projections of the states", "program": "our DFT code", "known_error": "In our tests on 61 crystals, our DFT code and VASP agreed within 0.05 eV on a centre and 1 point on a share nine times in ten, but another choice of orbitals often changes a share by 10 to 60% of itself, and typically moves a centre by 0.1 eV, or by 0.3 for an early metal's d and 0.7 for a metal's p."}, "notes": ["Our DFT code projects the states on free atoms' orbitals, made orthogonal by Löwdin's method, and our own script averages over energy, so counts and shares are approximate.", "A shell's centre is the mean energy of the middle 80% of its filled states, over all its element's atoms, and its marks are the means around their 10% and 90% points. Its count includes its share of the bonds, so a formally empty shell has one too.", "Energies are from the Fermi level, and states are counted down to −12 eV. A shell may have gaps between its marks, so its centre is a mean and needn't be a level. Weight in a distant band can pull a mark far out, and the centre too.", "Densities of states are of both spins, and are converged to about 5%, except beside narrow peaks and in dips. Those at the Fermi level are averaged over about 0.1 eV, so beside a steep edge they take in its tail.", "The empty d shell of Sr is projected on for the shares, and not for the counts.", "The d shell of Sr is wide enough to take in part of the neighbours' states, so its weight at the Fermi level can be too high."], "caution": "Some of these results are doubtful; see the notes after them.", "values": {"filled_shells": {"Rh 4d": {"electrons_per_atom": 9.0, "centre_eV": -1.84, "lower_mark_eV": -3.4, "upper_mark_eV": -1.0}, "Cu 3d": {"electrons_per_atom": 9.8, "centre_eV": -2.86, "lower_mark_eV": -3.4, "upper_mark_eV": -1.6}}, "states_at_the_fermi_level_per_eV_per_atom": 0.46, "mean_states_per_eV_per_atom_in_ranges_from_the_fermi_level": {"−1.5 to 0 eV": 0.99, "−0.3 to 0 eV": 0.39, "0 to 0.3 eV": 0.5, "0 to 1.5 eV": 0.49}, "shares_at_the_fermi_level_percent": {"Rh 4d": 29, "Sr 4d": 23, "Cu 3d": 5, "the rest": 43}, "states_at_the_fermi_level_per_eV_per_atom_of_its_element": {"Sr 4d": 0.43, "Rh 4d": 0.54, "Cu 3d": 0.089}}, "structure": {"cell": {"a": 4.454, "c": 15.809}, "sites": [["Sr", "3a", 0, 0, 0], ["Mg", "3a", 0, 0, 0.4964], ["Rh", "3a", 0, 0, 0.8101], ["Cu", "3a", 0, 0, 0.1878]], "relaxed_in": "r²SCAN", "starting_structure": "a calculated one from the Alexandria database"}, "ground_state": {"method": "r²SCAN", "program": "our DFT code", "energy_above_hull_meV_per_atom": 74, "magnetic_order": "none"}, "notes_on_the_results": {"notes": ["Within 1.5 eV of the Fermi level the density of states, per eV and atom and averaged over about 0.1 eV, is highest (2.80) at −1.25 eV. It stays above half of that from −1.73 to −1.12 eV, which reaches beyond those 1.5 eV. Within 1.5 eV of the Fermi level it is lowest (0.38) at −0.20 eV.", "The rest of the states lies in shells that aren't named, such as most elements' outer s, or in no orbital, as between the atoms. At the Fermi level it is so large that the named shells are a poor description. Most metals' empty p shells aren't projected on, so their neighbours' counts and shares take in part of that weight."]}, "run_times": {"this_property": ["Our DFT code, r²SCAN single point with density of states, 2 runs (4 atoms, 10×10×10 k-mesh, 18×18×18 k-mesh for the density of states): 19 to 22 s each on 16 vCPUs (AMD EPYC).", "Of these, the runs added for the analysis of the shells (methods run: r²SCAN) used 5.1 vCPU-minutes.", "Of these, the runs added for the analysis of the Fermi level (methods run: r²SCAN) used 5.9 vCPU-minutes.", "A calculation may also rest on runs that weren't added for it."]}}